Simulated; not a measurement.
{"formula": "Na3Ni5O10", "space_group": "P-1", "property": "magnetic ground state among collinear orders", "method": {"name": "r²SCAN+U (U = 2.4 eV on Ni)", "program": "dft", "known_error": "On oxides and halides with a U in our tests, it told rightly whether a magnet has a net moment or is an antiferromagnet in 158 of 184, missed measured ordered moments by 0.3 μB on average, and gave an order to 10 of 11 that really have none. Its competing phases and elements may have used any of our builds. Put on one zero, their energies agreed within 0.13 meV per atom in nine of ten, but about one magnetic run in fifty ended in another state."}, "notes": ["The moments are spins alone, and a site's is that within a sphere whose radius is about 0.4 of its atom's shortest bond.", "A label such as Ni1 counts that element's sites, in the structure's order.", "In our tests on oxides, the gap in r²SCAN with a U missed measured ones by 0.5 eV on average, and was about as often too wide as too narrow."], "caution": "Some of these results are doubtful; see the notes after them.", "values": {"magnetic_order": "antiferromagnetic", "kind_of_order_is_decided_in_this_method": false, "net_moment_μB_per_formula_unit": 0.0, "site_moments_μB": {"Ni1": [0.94, -0.94], "Ni3": [0.96, -0.96], "O1": [0.1, -0.1], "O2": [0.09, -0.09], "O3": [0.04, -0.04], "O4": [0.07, -0.07]}, "list_of_orders": [{"order": "spins opposed in none of the Ni1–Ni3 pairs at 2.80 Å, all at 2.87 Å and none of the Ni3–Ni3 pairs at 5.63 Å", "energy_meV_per_magnetic_atom": -2.5}, {"order": "spins opposed in none of the Ni1–Ni3 pairs at 2.80 Å, all at 2.87 Å and all of the Ni3–Ni3 pairs at 5.63 Å", "energy_meV_per_magnetic_atom": -2.5}, {"order": "the ground state's order (spins opposed in all of the Ni1–Ni3 pairs at 2.80 Å, none at 2.87 Å and none of the Ni3–Ni3 pairs at 5.63 Å)", "energy_meV_per_magnetic_atom": -2.5}, {"order": "parallel spins", "energy_meV_per_magnetic_atom": 0}]}, "structure": {"cell": {"a": 4.853, "b": 6.358, "c": 6.946, "alpha": 110.41, "beta": 96.07, "gamma": 103.87}, "sites": [["Na", "1a", 0, 0, 0], ["Na", "2i", 0.2052, 0.3973, 0.3883], ["Ni", "1c", 0, 0.5, 0], ["Ni", "2i", 0.199, 0.9004, 0.4032], ["Ni", "2i", 0.3969, 0.2966, 0.7978], ["O", "2i", 0.081, 0.3898, 0.702], ["O", "2i", 0.0865, 0.9747, 0.6629], ["O", "2i", 0.2866, 0.8083, 0.1349], ["O", "2i", 0.2919, 0.3749, 0.0607], ["O", "2i", 0.4892, 0.2049, 0.5259]], "relaxed_in": "r²SCAN+U (U = 2.4 eV on Ni)", "starting_structure": "a calculated one from the Materials Project"}, "ground_state": {"method": "r²SCAN+U", "program": "dft", "energy_above_hull_meV_per_atom": 15}, "notes_on_the_results": {"notes": ["By their coarse meshes of k-points, the list's energies can be several meV off.", "The magnetic order is undecided, since the lowest states are too close to rank with confidence. One of them has a net moment of 1.0 μB per formula unit, and the values are for another. Spins are opposed in all of the Ni1–Ni3 pairs at 2.80 Å and in none at 2.87 Å.", "This is the lowest state found from 18 collinear starts. The list's distances and energies, per magnetic atom, are from rougher runs with fewer k-points, on the structure relaxed from parallel spins. With the two compared states relaxed and with the full k-points, this state lies 2.6 meV per magnetic atom below parallel spins. The order that is lowest in the list has no final run to set against this one, so the pattern of the opposed spins is in doubt. The gap depends on the order: in r²SCAN+U and on the same k-points, another state, with a net moment of 1.0 μB per formula unit, has a gap that is 0.09 eV narrower. In the rougher runs, an opposed order at −2.5 meV per magnetic atom has a gap in r²SCAN+U that is 0.31 eV wider than parallel spins'. The list leaves out further states, from −2.4 up. The atoms that count as magnetic here are 3/5 of the Ni.", "The electrons with a U may settle in several states, and this is the lowest that a search found in this cell."]}}